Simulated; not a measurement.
{"material": "amorphous SiO₂/largely crystalline HfO₂ with an oxide layer of 75% Zr and 25% Dy", "family": "dipole layers between amorphous silica and largely crystalline hafnia", "design": {"dopant": "Dy", "codopant": "Zr", "share": 75}, "added_cations_1e14_per_cm2": {"Dy": 1.81, "Zr": 5.44}, "method": "Learned potentials made this structure. NEP89 quenched the two films, and PET-MAD relaxed them, and then, with every mass set to 25 u, melted the middle of the stack at 5000 K, held it at 3200 K for 4.5 ps, cooled it to 1400 K in 9 ps and then to 100 K, and relaxed it. r²SCAN in our DFT code at 500 eV (PAW, Γ point, dipole correction) then relaxed it for up to 12 steps, towards 0.12 eV/Å. Atoms tagged 0 stayed where the potentials put them, and those tagged 2 moved as one body. The undoped stacks' and crystalline oxides' values were calculated beforehand in our DFT code, with the same PAW files. A threshold shift is the vacuum step of a blank, which is the same stack with a layer of HfO₂, less this stack's. The learned potential is poor for open 4f shells, so it melted Y in place of Dy, and only the DFT relaxation tells the two apart. There Dy is trivalent, with its 4f electrons held in the core, so their levels are left out of the gap.", "check_against_measurements": "This method missed its check: for six elements, differences between mean shifts were 0.32 V off, where 0.25 was allowed and predicting no change gives 0.44. That supports a large change's direction, and not its size. The other quantities are unchecked. Measured with Dy alone, in other stacks: about −0.25 V from a 1 nm cap, of which an unknown share reached the interface (Van Elshocht et al., Journal of Vacuum Science and Technology B 27, 209, 2009). No measured shift was compared for Zr.", "limits": "There is no silicon channel, gate metal or fixed charge, and the layer was put at the interface by hand. The potentials have no explicit long-range electrostatics. PET-MAD's energies favour large dipoles more than r²SCAN's do, so it probably exaggerates differences between layers. The slab's free faces can set its gap. The melt's height is fixed by an assumed volume for each oxide, which the added thickness mostly repeats.", "note": "This is one small glass. Its step scatters from glass to glass by 0.6 to 1.2 V, depending on the layer, so only the mean of many is a prediction. A state's shares are as our DFT code divides it among the atoms, and another division would give other shares.", "caution": "Some of these results are doubtful; see the notes after them.", "zero_of_the_shifts": "The blank only adds HfO₂ to HfO₂, which should shift nothing, yet its vacuum step lies 0.26 ± 0.05 V from that of the stack with no layer, for an unknown cause. So the zero of these shifts is unsure by about that much, and those from the blank were mostly more negative than the measured ones. This layer's mean shift is negative from the blank and positive from the stack with no layer, so the calculation doesn't show which way it moves a threshold.", "threshold_shift_of_all_cells_V": {"mean": -0.199, "standard_error": 0.063, "cells": 128, "mean_from_the_stack_with_no_layer": 0.065}, "r2SCAN": {"vacuum_step_hafnia_less_silica_eV": -1.299, "slab_gap_eV": 3.934, "highest_filled_state_shares": {"O": 0.93, "Si": 0.0, "Hf": 0.07, "Zr": 0.0, "Dy": 0.0}, "lowest_empty_state_shares": {"O": 0.4, "Si": 0.0, "Hf": 0.42, "Zr": 0.18, "Dy": 0.0}, "threshold_shift_V": -0.163, "largest_force_left_eV_per_angstrom": 0.104, "dopants": {"Dy": {"effective_coordination_number": 5.23, "oxygen_bond_angstrom": 2.236, "share_of_its_oxygens_on_Si": 0.27, "share_of_its_oxygens_on_Hf": 0.55}, "Zr": {"effective_coordination_number": 5.0, "oxygen_bond_angstrom": 2.071, "share_of_its_oxygens_on_Si": 0.36, "share_of_its_oxygens_on_Hf": 0.52}}, "Si_O_Si_bridges": 41, "oxygens_on_one_Si": 14, "O_O_bonds": 0}, "structure_from_the_learned_potentials": {"cell_angstrom": [10.5, 10.5, 29.0], "elements": "O Si O O O O O O O O O O O Si Si Si O O Si Si O O O O Si Si O Si Si O Si O Si O O O O Si O Si Si O O O Si O O O O O Si O O O O O O O Si O Si O Si O O Si Si Si Si O O O Hf O O Hf Hf O O O O O O O O O O O O Hf O O O Hf O Hf O O O O O O Hf O Hf O O Hf Hf Hf O O Hf O O O Hf Hf O O O O Hf O Hf Hf O Hf O Hf O Hf O O Hf Hf O O O Hf O O O Hf Zr Zr Zr Zr O Dy O Dy O O Zr O O O O O O O Zr O O O O", "tags": "01100111000100001100110111110001100100111000001010010110000111100011001111121122222111212221111211212221112211212222112211212122112221122211121211111111111111111111111", "positions_angstrom": [[9.02, 7.674, 5.983], [7.446, 0.09, 11.643], [3.673, 7.926, 10.199], [6.569, 7.898, 8.593], [5.704, 0.952, 7.635], [3.117, 6.083, 12.03], [8.947, 0.347, 12.192], [2.568, 1.493, 9.916], [7.184, 9.766, 6.045], [5.627, 4.313, 5.417], [6.888, 3.154, 7.302], [1.667, 3.689, 10.967], [9.786, 10.264, 5.943], [10.114, 6.482, 6.321], [3.222, 9.884, 6.263], [6.782, 3.162, 5.674], [6.378, 1.276, 11.801], [4.578, 2.278, 14.429], [4.653, 4.762, 6.683], [9.652, 3.538, 5.958], [5.474, 6.075, 10.264], [1.189, 7.266, 10.71], [3.261, 10.345, 7.815], [5.819, 2.701, 9.672], [4.374, 6.853, 11.154], [1.545, 6.563, 12.129], [1.728, 9.497, 9.626], [1.37, 8.708, 14.642], [9.175, 4.836, 8.58], [6.327, 1.685, 5.183], [5.993, 0.391, 6.111], [7.341, 10.115, 10.089], [2.167, 7.959, 9.6], [0.166, 2.249, 5.816], [3.303, 5.57, 6.258], [0.125, 2.854, 14.704], [5.41, 5.811, 7.649], [2.508, 6.942, 6.675], [4.984, 7.585, 12.441], [5.7, 2.656, 11.297], [7.824, 8.758, 9.339], [2.224, 7.022, 8.268], [3.272, 8.268, 6.183], [9.987, 6.098, 7.913], [8.67, 9.215, 6.474], [1.891, 0.118, 5.642], [8.554, 7.891, 10.515], [4.352, 3.371, 7.519], [4.498, 10.088, 13.571], [10.084, 5.055, 5.511], [0.534, 0.724, 6.345], [9.81, 4.454, 10.006], [1.067, 7.062, 5.964], [1.972, 1.629, 12.61], [6.419, 3.849, 12.038], [8.748, 9.251, 8.095], [8.274, 3.358, 5.102], [9.363, 3.619, 7.541], [5.638, 2.512, 8.108], [4.102, 2.715, 11.595], [5.52, 8.889, 13.271], [1.099, 7.616, 13.319], [0.12, 4.055, 11.34], [4.597, 10.316, 5.543], [0.81, 0.624, 7.975], [6.348, 6.304, 8.849], [2.572, 2.384, 11.288], [7.894, 1.981, 19.068], [2.168, 0.381, 8.865], [7.698, 5.417, 8.844], [6.877, 9.333, 12.538], [0.299, 5.495, 12.225], [8.994, 2.564, 15.834], [6.678, 10.145, 16.083], [7.691, 7.457, 16.738], [2.057, 0.728, 23.466], [2.141, 10.097, 19.735], [7.332, 8.647, 20.147], [3.806, 7.127, 23.897], [3.806, 9.934, 23.838], [7.305, 9.936, 23.846], [7.308, 1.878, 23.896], [3.806, 4.685, 23.843], [7.732, 2.289, 17.482], [9.2, 6.855, 18.754], [0.366, 6.049, 16.845], [9.046, 4.731, 21.89], [5.468, 8.691, 18.226], [9.055, 7.453, 22.082], [9.055, 0.731, 23.468], [5.555, 9.979, 21.884], [5.713, 8.094, 14.676], [1.865, 6.444, 19.112], [5.483, 9.971, 19.809], [0.321, 9.036, 20.085], [2.056, 5.979, 23.47], [9.364, 9.344, 17.822], [8.915, 8.418, 14.05], [9.045, 9.98, 21.884], [3.992, 0.635, 19.325], [7.304, 4.687, 23.851], [5.555, 4.731, 21.889], [5.557, 0.73, 23.469], [2.314, 3.906, 17.852], [5.591, 4.185, 19.351], [2.247, 5.134, 14.819], [3.806, 1.875, 23.896], [0.307, 3.316, 22.37], [1.3, 4.026, 16.041], [0.387, 7.767, 17.906], [2.054, 4.727, 21.887], [7.974, 5.986, 12.842], [3.808, 8.565, 22.367], [2.057, 2.2, 22.078], [5.556, 7.452, 22.084], [2.054, 9.976, 21.883], [3.63, 7.317, 18.656], [9.002, 5.35, 17.206], [0.304, 9.935, 23.835], [0.307, 7.127, 23.896], [3.793, 8.698, 20.261], [5.174, 6.19, 19.323], [0.307, 8.564, 22.366], [9.328, 1.362, 19.454], [7.306, 3.321, 22.373], [9.015, 9.937, 19.703], [7.308, 7.129, 23.898], [3.807, 3.316, 22.37], [0.377, 3.569, 20.297], [7.095, 4.437, 13.823], [0.308, 1.876, 23.895], [9.055, 5.981, 23.473], [5.559, 2.203, 22.084], [7.22, 5.162, 18.313], [7.109, 7.173, 18.591], [5.557, 5.98, 23.474], [9.056, 2.204, 22.082], [0.305, 4.685, 23.841], [1.574, 1.148, 18.754], [1.898, 4.505, 19.776], [3.751, 3.632, 20.177], [2.056, 7.45, 22.08], [2.92, 8.496, 15.044], [7.306, 8.57, 22.37], [9.097, 7.382, 12.413], [8.544, 9.232, 15.816], [3.215, 1.039, 14.355], [3.103, 1.984, 17.8], [2.277, 2.187, 15.946], [5.915, 1.809, 16.061], [7.03, 0.59, 19.303], [3.964, 6.336, 14.642], [7.395, 2.543, 14.625], [5.572, 5.034, 14.74], [10.352, 1.231, 13.353], [1.19, 10.216, 14.036], [10.03, 3.631, 17.262], [8.492, 4.668, 15.431], [9.943, 2.88, 12.151], [0.346, 8.518, 15.904], [4.055, 0.439, 16.402], [5.026, 2.966, 17.854], [4.85, 9.056, 16.208], [7.201, 3.096, 20.054], [2.219, 8.835, 18.147], [9.291, 0.628, 15.171], [4.143, 7.1, 16.775]]}, "structure_after_r2SCAN": {"cell_angstrom": [10.5, 10.5, 29.0], "elements": "O Si O O O O O O O O O O O Si Si Si O O Si Si O O O O Si Si O Si Si O Si O Si O O O O Si O Si Si O O O Si O O O O O Si O O O O O O O Si O Si O Si O O Si Si Si Si O O O Hf O O Hf Hf O O O O O O O O O O O O Hf O O O Hf O Hf O O O O O O Hf O Hf O O Hf Hf Hf O O Hf O O O Hf Hf O O O O Hf O Hf Hf O Hf O Hf O Hf O O Hf Hf O O O Hf O O O Hf Zr Zr Zr Zr O Dy O Dy O O Zr O O O O O O O Zr O O O O", "tags": "01100111000100001100110111110001100100111000001010010110000111100011001111121122222111212221111211212221112211212222112211212122112221122211121211111111111111111111111", "positions_angstrom": [[9.02, 7.674, 5.983], [7.508, 0.072, 11.582], [3.682, 7.93, 10.176], [6.569, 7.898, 8.593], [5.704, 0.952, 7.635], [3.193, 6.0, 11.932], [9.04, 0.283, 12.051], [2.657, 1.486, 9.872], [7.184, 9.766, 6.045], [5.627, 4.313, 5.417], [6.888, 3.154, 7.302], [1.733, 3.663, 10.877], [9.786, 10.264, 5.943], [10.114, 6.482, 6.321], [3.222, 9.884, 6.263], [6.782, 3.162, 5.674], [6.445, 1.26, 11.788], [4.764, 2.193, 14.265], [4.653, 4.762, 6.683], [9.652, 3.538, 5.958], [5.496, 6.044, 10.243], [1.215, 7.207, 10.693], [3.261, 10.345, 7.815], [5.874, 2.69, 9.658], [4.396, 6.837, 11.094], [1.626, 6.451, 12.081], [1.721, 9.499, 9.644], [1.542, 8.6, 14.51], [9.175, 4.836, 8.58], [6.327, 1.685, 5.183], [5.993, 0.391, 6.111], [7.324, 10.107, 10.039], [2.169, 7.959, 9.596], [0.166, 2.249, 5.816], [3.303, 5.57, 6.258], [0.342, 2.703, 14.554], [5.41, 5.811, 7.649], [2.508, 6.942, 6.675], [5.021, 7.56, 12.374], [5.781, 2.647, 11.277], [7.82, 8.749, 9.316], [2.224, 7.022, 8.268], [3.272, 8.268, 6.183], [9.987, 6.098, 7.913], [8.67, 9.215, 6.474], [1.891, 0.118, 5.642], [8.592, 7.87, 10.441], [4.352, 3.371, 7.519], [4.674, 9.98, 13.656], [10.084, 5.055, 5.511], [0.534, 0.724, 6.345], [9.832, 4.445, 9.992], [1.067, 7.062, 5.964], [2.092, 1.58, 12.522], [6.524, 3.846, 11.976], [8.748, 9.251, 8.095], [8.274, 3.358, 5.102], [9.363, 3.619, 7.541], [5.638, 2.512, 8.108], [4.18, 2.75, 11.555], [5.665, 8.797, 13.22], [1.201, 7.51, 13.244], [0.183, 3.984, 11.276], [4.597, 10.316, 5.543], [0.81, 0.624, 7.975], [6.348, 6.304, 8.849], [2.666, 2.386, 11.229], [8.141, 1.802, 18.876], [2.168, 0.381, 8.865], [7.698, 5.417, 8.844], [6.974, 9.297, 12.465], [0.382, 5.393, 12.187], [9.204, 2.45, 15.677], [6.845, 10.01, 15.917], [7.954, 7.266, 16.532], [2.322, 0.504, 23.243], [2.408, 9.924, 19.522], [7.569, 8.455, 19.928], [4.072, 6.903, 23.674], [4.071, 9.71, 23.615], [7.57, 9.712, 23.623], [7.573, 1.653, 23.673], [4.072, 4.46, 23.62], [7.949, 2.105, 17.296], [9.433, 6.721, 18.566], [0.617, 5.916, 16.664], [9.312, 4.507, 21.667], [5.688, 8.514, 17.998], [9.321, 7.228, 21.859], [9.321, 0.506, 23.245], [5.82, 9.755, 21.661], [5.918, 7.934, 14.57], [2.082, 6.301, 18.934], [5.737, 9.773, 19.595], [0.582, 8.853, 19.844], [2.322, 5.755, 23.247], [9.546, 9.193, 17.636], [9.092, 8.382, 13.873], [9.311, 9.756, 21.661], [4.26, 0.458, 19.139], [7.57, 4.463, 23.628], [5.821, 4.507, 21.666], [5.823, 0.505, 23.246], [2.573, 3.797, 17.656], [5.842, 4.021, 19.167], [2.437, 4.978, 14.603], [4.072, 1.651, 23.673], [0.573, 3.091, 22.147], [1.508, 3.908, 15.879], [0.619, 7.636, 17.733], [2.32, 4.502, 21.664], [8.11, 5.95, 12.749], [4.074, 8.341, 22.144], [2.323, 1.976, 21.855], [5.822, 7.228, 21.861], [2.319, 9.751, 21.66], [3.849, 7.136, 18.451], [9.249, 5.229, 17.044], [0.57, 9.71, 23.612], [0.573, 6.903, 23.673], [4.052, 8.501, 20.05], [5.384, 6.006, 19.104], [0.572, 8.34, 22.143], [9.58, 1.187, 19.234], [7.572, 3.096, 22.15], [9.257, 9.771, 19.508], [7.573, 6.904, 23.675], [4.073, 3.092, 22.147], [0.644, 3.376, 20.073], [7.297, 4.366, 13.742], [0.574, 1.652, 23.672], [9.321, 5.757, 23.25], [5.824, 1.978, 21.861], [7.475, 5.005, 18.149], [7.318, 7.014, 18.365], [5.823, 5.756, 23.251], [9.322, 1.98, 21.859], [0.571, 4.461, 23.618], [1.838, 1.005, 18.602], [2.139, 4.35, 19.577], [3.988, 3.413, 19.947], [2.322, 7.225, 21.857], [3.078, 8.322, 14.898], [7.572, 8.345, 22.147], [9.257, 7.308, 12.272], [8.71, 9.116, 15.661], [3.355, 1.007, 14.258], [3.367, 1.862, 17.671], [2.473, 2.076, 15.822], [6.129, 1.665, 15.862], [7.289, 0.412, 19.144], [4.168, 6.178, 14.484], [7.613, 2.444, 14.454], [5.798, 4.902, 14.727], [10.496, 1.099, 13.215], [1.386, 10.102, 13.892], [10.256, 3.5, 17.1], [8.752, 4.542, 15.264], [10.03, 2.783, 12.058], [0.522, 8.411, 15.764], [4.239, 0.357, 16.277], [5.292, 2.824, 17.663], [4.963, 8.941, 16.019], [7.457, 2.917, 19.858], [2.489, 8.689, 17.921], [9.469, 0.509, 15.004], [4.33, 6.936, 16.574]]}, "notes_on_the_results": {"known_limit": "Where our DFT code holds a lanthanide's 4f shell in the core, it uses pslibrary's PAW files with an added f projector. That projector was set by agreement with VASP, so a repeat in VASP isn't wholly independent. "}, "run_times": ["melt and quench of 2 cells with the learned potential PET-MAD, 64 runs (167 atoms): 2,020 to 5,222 s each on 4 vCPUs (AMD EPYC, Intel Xeon).", "r²SCAN relaxation in our DFT code, 128 runs (167 atoms): 122 to 805 s each on 16 vCPUs (AMD EPYC, Intel Xeon).", "HSE06 single point in our DFT code, 4 runs (167 atoms): 458 to 646 s each on 16 vCPUs (AMD EPYC)."]}